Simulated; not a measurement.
{"material": "amorphous Al₀.₆Si₀.₄O₁.₇ on monolayer WS₂", "family": "amorphous insulators on monolayer channels", "design": {"channel": "WS2", "host": "Al", "guest": "Si", "share": 0.4, "nitrogen": 0}, "what": "one periodic stack of amorphous Al₀.₆Si₀.₄O₁.₇ and monolayer WS₂, with two interfaces", "formula": "Al30W12H8O89S24Si20", "method": "A stack is periodic, with one perfect trigonal prismatic sheet of 12 formula units between the two faces of a film of the insulator. The film was melted and quenched alone by the learned potential PET-MAD, with every mass set to 25 u, and four hydrogens on each face, which extra anions balance (two H₂O in an oxide). Restraints kept it within 21 Å, the anions apart, and each hydrogen on an anion near its face. That potential, with D3's dispersion, laid the sheet on the film and set the stack's height. Then r²SCAN+rVV10 relaxed its atoms for up to about eight steps at Γ, and r²SCAN at one other k-point lined up the sheet and the film's middle by the potentials at their atoms. The insulator's edges are medians over 6 cells of the glass alone, which PET-MAD quenched and r²SCAN relaxed. They are from PBE0 with 1/ε∞ of exact exchange, in one snapshot of PET-MAD's zero-point and 300 K vibrations. The sheet is cut from the 2H crystal, as r²SCAN+rVV10 relaxes that. Its edges are the free sheet's in HSE06, each moved as spin–orbit coupling moves r²SCAN's. The code is our DFT code, but for the crystal, the spin–orbit shifts and the glass's ε∞, which are VASP's.", "check_against_measurements": {"summary": "This method failed its check, against 20 barriers for holes by photoemission on MoS₂ and WS₂ of one or more layers. A change of insulator was 1.31 eV off (root mean square), where 0.5 was allowed and predicting no change gives 1.28. The values were 1.0 eV off, and the worst, one each of TiO₂ and ZnO, 2.5 eV. Three changes of channel on silica were 0.95 eV off, against 0.57. Six conduction edges by internal photoemission were from 0.4 eV too low to 1.4 eV too high. These figures are from before hydrogen was tethered to the anions in the melt. The channel's gap, which the barrier for electrons subtracts, is unchecked, as are the density, the permittivity and the bonds.", "properties": {}}, "caveats": ["The barriers rest on the dipoles of the film's faces, which the potential and the assumed amount of hydrogen set, and the standard errors leave that out. The potential feels no long-range field, and nothing keeps a film unpolarised. So a stack's barriers are for the film's middle, between faces whose own can differ by 2 eV. An insulator that is grown on a sheet may meet it quite differently, and its screening of the sheet's gap isn't included.", "A stack has a gap if r²SCAN gives it over 0.3 eV at its one k-point. The others are averaged in, and the mean is unsound if they are the majority.", "By our own rule, a cell is partly crystallised if its cations' strongest Bragg peak is over half a perfect crystal's. Glassy ones have 0.15 to 0.4 of it, and some lie between.", "The hybrid's gaps of these glasses can miss those of real films by about 2 eV either way. Silica's is 9.9 eV against a measured 8.9 (Afanas'ev and Stesmans, 2000).", "The quick quench leaves defects in some films, such as molecules of water, or silicon with under four anions."], "against_photoemission": "This very pair wasn't compared. In the check's Al₂O₃ on monolayer WS₂, the barrier for holes is 0.32 eV above one group's measured value. This design may miss by another amount.", "this_stack": {"electron_barrier_ev": 1.835, "hole_barrier_ev": 4.216, "r2scan_gap_at_one_k_point_ev": 2.413}, "mean_of_all_stacks": {"electron_barrier_ev": 2.012, "hole_barrier_ev": 4.038, "percent_with_a_gap": 100.0}, "partly_crystallised": false, "strongest_bragg_peak_of_the_cations": 0.186, "closest_pair_across_without_hydrogen": {"atoms": "S–O", "angstrom": 2.92}, "hydrogens_on_no_anion": 0, "quench_ps": 14.4, "structure_from_learned_potential": {"lattice_angstrom": [[10.97, 0.0, 0.0], [-5.485, 9.5, 0.0], [0.0, 0.0, 26.069]], "sites_fractional": [["W", 0.1544, 0.6561, 0.0498], ["S", 0.8222, 0.3242, 0.9904], ["S", 0.8201, 0.3229, 0.1102], ["W", 0.3213, 0.9896, 0.049], ["S", 0.9878, 0.6556, 0.9896], ["S", 0.988, 0.657, 0.1091], ["W", 0.1539, 0.1552, 0.0487], ["S", 0.8206, 0.8222, 0.9895], ["S", 0.8217, 0.823, 0.1094], ["W", 0.321, 0.49, 0.0496], ["S", 0.9872, 0.1571, 0.9893], ["S", 0.9882, 0.1549, 0.1093], ["W", 0.4883, 0.8226, 0.0494], ["S", 0.1527, 0.4887, 0.9907], ["S", 0.1553, 0.4904, 0.1101], ["W", 0.4887, 0.3229, 0.0491], ["S", 0.1546, 0.9889, 0.9889], ["S", 0.1548, 0.9901, 0.1087], ["W", 0.6541, 0.656, 0.0498], ["S", 0.322, 0.3242, 0.9894], ["S", 0.3202, 0.3208, 0.1079], ["W", 0.821, 0.989, 0.0494], ["S", 0.4876, 0.6558, 0.9897], ["S", 0.4878, 0.6566, 0.1095], ["W", 0.6554, 0.1562, 0.0496], ["S", 0.321, 0.8217, 0.9895], ["S", 0.3224, 0.8241, 0.109], ["W", 0.8212, 0.4895, 0.05], ["S", 0.4891, 0.1564, 0.9891], ["S", 0.4878, 0.1563, 0.1089], ["W", 0.988, 0.8229, 0.0493], ["S", 0.6554, 0.4902, 0.9898], ["S", 0.6537, 0.4892, 0.1096], ["W", 0.9873, 0.3228, 0.0504], ["S", 0.6546, 0.9891, 0.9896], ["S", 0.6552, 0.9892, 0.1091], ["Al", 0.4447, 0.9719, 0.5832], ["Al", 0.9418, 0.4701, 0.8259], ["O", 0.4914, 0.3623, 0.2816], ["O", 0.5983, 0.4494, 0.3743], ["Si", 0.5876, 0.353, 0.3263], ["Al", 0.065, 0.8116, 0.8348], ["Si", 0.6683, 0.5075, 0.6685], ["O", 0.1381, 0.0756, 0.546], ["Al", 0.0905, 0.9054, 0.5305], ["O", 0.0665, 0.6498, 0.8363], ["Al", 0.8505, 0.1663, 0.8458], ["Si", 0.8308, 0.8753, 0.8159], ["O", 0.5077, 0.7172, 0.3875], ["O", 0.582, 0.3447, 0.6825], ["O", 0.2992, 0.5286, 0.4491], ["O", 0.8069, 0.5605, 0.6341], ["O", 0.7842, 0.0542, 0.393], ["O", 0.145, 0.8199, 0.2057], ["Al", 0.1812, 0.3901, 0.8544], ["O", 0.085, 0.8078, 0.7629], ["O", 0.7318, 0.8196, 0.5665], ["O", 0.0157, 0.7979, 0.6725], ["Al", 0.4996, 0.1614, 0.6868], ["Si", 0.2289, 0.8608, 0.4413], ["O", 0.335, 0.7276, 0.7954], ["Si", 0.1969, 0.2417, 0.5456], ["O", 0.454, 0.6367, 0.5497], ["O", 0.3451, 0.3408, 0.5173], ["Al", 0.0915, 0.5778, 0.3331], ["O", 0.738, 0.2569, 0.5225], ["O", 0.5685, 0.5614, 0.6474], ["O", 0.8144, 0.1902, 0.7767], ["O", 0.5652, 0.5524, 0.4647], ["Al", 0.0978, 0.2979, 0.3261], ["O", 0.2131, 0.8726, 0.502], ["Si", 0.9465, 0.8329, 0.425], ["O", 0.5868, 0.071, 0.2139], ["Al", 0.5723, 0.7677, 0.3195], ["O", 0.7657, 0.4157, 0.8161], ["O", 0.9931, 0.3894, 0.311], ["Si", 0.5828, 0.1805, 0.5018], ["Si", 0.8794, 0.0109, 0.3617], ["Al", 0.6302, 0.9697, 0.6589], ["Al", 0.5124, 0.8053, 0.7815], ["O", 0.2272, 0.7412, 0.7044], ["O", 0.0299, 0.2957, 0.6846], ["O", 0.7685, 0.8708, 0.3256], ["O", 0.9455, 0.3049, 0.5887], ["O", 0.2818, 0.5352, 0.8911], ["O", 0.5389, 0.0602, 0.6424], ["O", 0.8352, 0.0829, 0.5024], ["Si", 0.661, 0.0247, 0.2582], ["O", 0.7464, 0.3976, 0.3017], ["O", 0.8043, 0.0644, 0.6422], ["O", 0.8026, 0.3089, 0.3863], ["O", 0.5151, 0.4372, 0.7799], ["Al", 0.8812, 0.9511, 0.268], ["O", 0.0672, 0.691, 0.295], ["Si", 0.3352, 0.6532, 0.4033], ["O", 0.2801, 0.5672, 0.6517], ["O", 0.5456, 0.8942, 0.2917], ["O", 0.1955, 0.9691, 0.8564], ["O", 0.9973, 0.7729, 0.574], ["O", 0.8787, 0.6111, 0.2204], ["O", 0.5404, 0.2671, 0.4585], ["Si", 0.8862, 0.2328, 0.6418], ["Al", 0.2762, 0.1416, 0.8418], ["O", 0.9733, 0.3837, 0.4683], ["Al", 0.7064, 0.0201, 0.4524], ["Al", 0.1228, 0.3653, 0.4497], ["O", 0.3028, 0.8183, 0.6102], ["Si", 0.3369, 0.3553, 0.7619], ["O", 0.9967, 0.3449, 0.8505], ["O", 0.5685, 0.1752, 0.7566], ["O", 0.292, 0.1979, 0.7786], ["O", 0.9438, 0.8728, 0.4872], ["O", 0.9753, 0.1082, 0.3122], ["Al", 0.6361, 0.7055, 0.4273], ["O", 0.5861, 0.9722, 0.8171], ["O", 0.0997, 0.2905, 0.3914], ["Al", 0.2008, 0.3712, 0.658], ["O", 0.873, 0.0212, 0.8434], ["Al", 0.4878, 0.1311, 0.4077], ["Al", 0.591, 0.3226, 0.7994], ["Al", 0.1918, 0.8852, 0.7037], ["Si", 0.4105, 0.452, 0.2708], ["O", 0.3167, 0.0078, 0.4129], ["O", 0.5111, 0.6086, 0.2916], ["O", 0.8959, 0.786, 0.8413], ["O", 0.4697, 0.2323, 0.8526], ["Al", 0.6165, 0.6221, 0.7662], ["Al", 0.4632, 0.6228, 0.6705], ["Al", 0.6363, 0.4497, 0.4387], ["O", 0.5074, 0.6725, 0.7348], ["O", 0.0687, 0.7965, 0.4184], ["O", 0.5457, 0.7899, 0.6376], ["O", 0.7311, 0.1733, 0.8867], ["O", 0.1937, 0.2336, 0.8745], ["Si", 0.2229, 0.6818, 0.6449], ["O", 0.0215, 0.4902, 0.7617], ["Al", 0.9187, 0.7725, 0.7302], ["Si", 0.9666, 0.6803, 0.6227], ["O", 0.5541, 0.9167, 0.5559], ["Si", 0.8186, 0.3085, 0.3238], ["O", 0.5287, 0.1937, 0.3465], ["O", 0.3066, 0.7681, 0.4304], ["O", 0.9728, 0.8675, 0.2567], ["O", 0.8766, 0.8918, 0.7552], ["O", 0.8055, 0.2875, 0.6807], ["O", 0.7516, 0.1584, 0.2968], ["O", 0.0251, 0.5541, 0.394], ["Al", 0.4159, 0.5141, 0.5016], ["O", 0.7727, 0.9874, 0.231], ["O", 0.6001, 0.9553, 0.7263], ["O", 0.2591, 0.6044, 0.3489], ["O", 0.7461, 0.6142, 0.7247], ["O", 0.2511, 0.3657, 0.2922], ["O", 0.805, 0.4923, 0.4552], ["Si", 0.6415, 0.0785, 0.7697], ["Al", 0.8184, 0.9154, 0.5134], ["O", 0.0943, 0.2818, 0.5105], ["O", 0.7911, 0.7164, 0.4082], ["Si", 0.0141, 0.7463, 0.2472], ["O", 0.6551, 0.7609, 0.8114], ["Si", 0.572, 0.785, 0.5725], ["Al", 0.1687, 0.6698, 0.7726], ["O", 0.3297, 0.392, 0.7024], ["O", 0.9813, 0.9763, 0.3951], ["O", 0.2032, 0.2933, 0.6036], ["O", 0.4019, 0.4663, 0.2085], ["O", 0.32, 0.0502, 0.6932], ["O", 0.5762, 0.0687, 0.4535], ["O", 0.6767, 0.8485, 0.4666], ["Si", 0.8981, 0.4399, 0.4265], ["Al", 0.9257, 0.3294, 0.7304], ["O", 0.4605, 0.105, 0.5433], ["Al", 0.9045, 0.2623, 0.5239], ["O", 0.058, 0.6004, 0.6296], ["O", 0.2513, 0.4119, 0.7937], ["H", 0.2067, 0.7815, 0.2066], ["H", 0.8224, 0.5335, 0.2434], ["H", 0.515, 0.0899, 0.226], ["H", 0.3199, 0.3889, 0.1934], ["H", 0.5098, 0.2107, 0.8819], ["H", 0.152, 0.1926, 0.9074], ["H", 0.6487, 0.0822, 0.8908], ["H", 0.3162, 0.6225, 0.8727]]}, "structure_after_r2scan": {"lattice_angstrom": [[10.97, 0.0, 0.0], [-5.485, 9.5, 0.0], [0.0, 0.0, 26.069]], "sites_fractional": [["W", 0.1471, 0.6632, 0.0455], ["S", 0.8153, 0.3316, 0.9858], ["S", 0.8133, 0.3296, 0.1062], ["W", 0.3141, 0.9965, 0.0448], ["S", 0.9807, 0.6627, 0.9849], ["S", 0.9808, 0.6639, 0.1054], ["W", 0.1469, 0.1624, 0.0446], ["S", 0.8134, 0.8288, 0.9849], ["S", 0.8146, 0.83, 0.1055], ["W", 0.3142, 0.4976, 0.0455], ["S", 0.9801, 0.1643, 0.9847], ["S", 0.9808, 0.1619, 0.1053], ["W", 0.4812, 0.8294, 0.0452], ["S", 0.1456, 0.4957, 0.9862], ["S", 0.1476, 0.4971, 0.1063], ["W", 0.4819, 0.33, 0.0451], ["S", 0.1473, 0.9962, 0.9845], ["S", 0.1476, 0.9969, 0.105], ["W", 0.6472, 0.663, 0.0456], ["S", 0.3156, 0.3319, 0.9854], ["S", 0.3131, 0.328, 0.1043], ["W", 0.814, 0.9958, 0.0449], ["S", 0.481, 0.6629, 0.9852], ["S", 0.481, 0.6637, 0.1059], ["W", 0.6482, 0.163, 0.0452], ["S", 0.3139, 0.8289, 0.9849], ["S", 0.315, 0.8307, 0.1052], ["W", 0.8143, 0.497, 0.0457], ["S", 0.4819, 0.1634, 0.9846], ["S", 0.4808, 0.1627, 0.1052], ["W", 0.9809, 0.8299, 0.045], ["S", 0.6483, 0.4971, 0.9851], ["S", 0.6471, 0.4962, 0.1059], ["W", 0.9804, 0.3301, 0.0461], ["S", 0.6469, 0.9953, 0.9852], ["S", 0.6484, 0.9961, 0.1053], ["Al", 0.4472, 0.9714, 0.5844], ["Al", 0.942, 0.4681, 0.8279], ["O", 0.4927, 0.3617, 0.2825], ["O", 0.6011, 0.4487, 0.3753], ["Si", 0.5889, 0.3521, 0.327], ["Al", 0.0669, 0.8078, 0.8371], ["Si", 0.6711, 0.5056, 0.6701], ["O", 0.141, 0.0744, 0.5474], ["Al", 0.0925, 0.9038, 0.5317], ["O", 0.0687, 0.6467, 0.8384], ["Al", 0.854, 0.165, 0.8469], ["Si", 0.8334, 0.8734, 0.8169], ["O", 0.5095, 0.7158, 0.3891], ["O", 0.5846, 0.3427, 0.6843], ["O", 0.3007, 0.5261, 0.4503], ["O", 0.809, 0.5575, 0.6352], ["O", 0.7883, 0.054, 0.3946], ["O", 0.1461, 0.8212, 0.2067], ["Al", 0.1833, 0.388, 0.8539], ["O", 0.087, 0.8028, 0.7646], ["O", 0.7335, 0.8179, 0.568], ["O", 0.0176, 0.7939, 0.6744], ["Al", 0.5027, 0.1594, 0.6884], ["Si", 0.2314, 0.8587, 0.443], ["O", 0.3352, 0.726, 0.7958], ["Si", 0.1997, 0.2406, 0.5467], ["O", 0.4558, 0.6343, 0.5507], ["O", 0.3492, 0.3398, 0.5193], ["Al", 0.0935, 0.5766, 0.3338], ["O", 0.7403, 0.2556, 0.5242], ["O", 0.5723, 0.5604, 0.6487], ["O", 0.8164, 0.1864, 0.7775], ["O", 0.5669, 0.5509, 0.4655], ["Al", 0.0987, 0.2951, 0.3267], ["O", 0.2144, 0.8691, 0.5039], ["Si", 0.9494, 0.8323, 0.4262], ["O", 0.5849, 0.068, 0.2159], ["Al", 0.5728, 0.7662, 0.3207], ["O", 0.7676, 0.417, 0.8164], ["O", 0.9943, 0.3875, 0.3125], ["Si", 0.5855, 0.1797, 0.5028], ["Si", 0.8813, 0.0087, 0.3626], ["Al", 0.6314, 0.9664, 0.66], ["Al", 0.5127, 0.8018, 0.7831], ["O", 0.227, 0.7366, 0.7054], ["O", 0.0311, 0.2935, 0.686], ["O", 0.7687, 0.8681, 0.3273], ["O", 0.9475, 0.303, 0.59], ["O", 0.2905, 0.5343, 0.8885], ["O", 0.5423, 0.0593, 0.6435], ["O", 0.8367, 0.0811, 0.5041], ["Si", 0.6596, 0.0229, 0.2601], ["O", 0.7479, 0.3967, 0.303], ["O", 0.806, 0.0621, 0.6437], ["O", 0.8038, 0.3078, 0.3876], ["O", 0.5151, 0.4346, 0.7804], ["Al", 0.8809, 0.9484, 0.2688], ["O", 0.0692, 0.6901, 0.2962], ["Si", 0.3371, 0.6511, 0.4044], ["O", 0.2813, 0.5652, 0.6522], ["O", 0.5452, 0.8936, 0.2947], ["O", 0.1983, 0.9675, 0.8559], ["O", 0.9979, 0.7722, 0.5756], ["O", 0.8829, 0.6091, 0.2209], ["O", 0.5436, 0.2666, 0.4596], ["Si", 0.8878, 0.2307, 0.6432], ["Al", 0.2773, 0.1398, 0.8412], ["O", 0.9743, 0.3803, 0.4692], ["Al", 0.7093, 0.019, 0.4535], ["Al", 0.1241, 0.3631, 0.4504], ["O", 0.3057, 0.8183, 0.6119], ["Si", 0.3378, 0.3529, 0.7617], ["O", 0.9991, 0.3436, 0.851], ["O", 0.5708, 0.173, 0.7581], ["O", 0.2925, 0.1949, 0.7777], ["O", 0.9464, 0.8728, 0.4884], ["O", 0.976, 0.1055, 0.3131], ["Al", 0.6387, 0.7044, 0.4283], ["O", 0.586, 0.968, 0.818], ["O", 0.1013, 0.2888, 0.3922], ["Al", 0.201, 0.37, 0.6588], ["O", 0.8747, 0.0191, 0.8444], ["Al", 0.4906, 0.1308, 0.4087], ["Al", 0.5928, 0.3208, 0.8008], ["Al", 0.1939, 0.8819, 0.7055], ["Si", 0.4112, 0.4507, 0.2713], ["O", 0.3204, 0.0061, 0.4152], ["O", 0.5097, 0.6068, 0.2932], ["O", 0.8973, 0.7819, 0.8415], ["O", 0.4694, 0.2313, 0.8528], ["Al", 0.6175, 0.6196, 0.7676], ["Al", 0.4633, 0.6173, 0.6722], ["Al", 0.6395, 0.4492, 0.4395], ["O", 0.5081, 0.6697, 0.7362], ["O", 0.0715, 0.7955, 0.42], ["O", 0.5468, 0.7859, 0.6391], ["O", 0.7297, 0.1756, 0.8837], ["O", 0.1936, 0.2305, 0.873], ["Si", 0.225, 0.6803, 0.6458], ["O", 0.0209, 0.4883, 0.7629], ["Al", 0.9211, 0.7696, 0.7322], ["Si", 0.9684, 0.6788, 0.624], ["O", 0.556, 0.9144, 0.5579], ["Si", 0.82, 0.3075, 0.3247], ["O", 0.5288, 0.1928, 0.3476], ["O", 0.3087, 0.7655, 0.4322], ["O", 0.9719, 0.8639, 0.2587], ["O", 0.8814, 0.8912, 0.7563], ["O", 0.8075, 0.2859, 0.682], ["O", 0.7516, 0.1566, 0.2986], ["O", 0.0284, 0.5527, 0.3952], ["Al", 0.4175, 0.5121, 0.5022], ["O", 0.7703, 0.9842, 0.2331], ["O", 0.6021, 0.9533, 0.7272], ["O", 0.2611, 0.6031, 0.3502], ["O", 0.7483, 0.6123, 0.7262], ["O", 0.2516, 0.3634, 0.2927], ["O", 0.8078, 0.4914, 0.4565], ["Si", 0.6432, 0.0754, 0.7712], ["Al", 0.82, 0.9136, 0.5148], ["O", 0.0974, 0.2808, 0.5117], ["O", 0.7939, 0.715, 0.4099], ["Si", 0.0162, 0.7451, 0.248], ["O", 0.6579, 0.7594, 0.8122], ["Si", 0.5731, 0.782, 0.5742], ["Al", 0.168, 0.6668, 0.7742], ["O", 0.3341, 0.3938, 0.7021], ["O", 0.9844, 0.9748, 0.3958], ["O", 0.2042, 0.2907, 0.6049], ["O", 0.4062, 0.4695, 0.2094], ["O", 0.3234, 0.0461, 0.6948], ["O", 0.5794, 0.0681, 0.4547], ["O", 0.6792, 0.8472, 0.4679], ["Si", 0.9004, 0.4386, 0.4275], ["Al", 0.9268, 0.3269, 0.732], ["O", 0.4632, 0.104, 0.5444], ["Al", 0.9069, 0.2609, 0.5251], ["O", 0.0605, 0.5993, 0.6298], ["O", 0.2474, 0.4061, 0.7921], ["H", 0.2129, 0.789, 0.2075], ["H", 0.8245, 0.5323, 0.2437], ["H", 0.5103, 0.0836, 0.2272], ["H", 0.3385, 0.3873, 0.191], ["H", 0.507, 0.2149, 0.8841], ["H", 0.1531, 0.1895, 0.9061], ["H", 0.6473, 0.0851, 0.8891], ["H", 0.3132, 0.6227, 0.8726]]}, "definitions": "The barrier for holes is the channel's valence edge less the insulator's, and that for electrons is the insulator's conduction edge less the channel's. By our own rule, the glass's valence edge passes over one filled level for every 20 anions, which in oxides usually puts it 0.2 to 0.7 eV under the highest, and with nitrogen can put it further. Its conduction edge passes over up to as many empty levels that are spread over fewer than ten atoms.", "run_times": ["r²SCAN and HSE06 on the channel in our DFT code, 2 runs (3 to 12 atoms): 22 to 28 s each on 16 vCPUs (AMD EPYC, Intel Xeon).", "melt, quench and vibrations of the glass with PET-MAD, 6 runs (116 atoms): 2,317 to 2,415 s each on 4 vCPUs (AMD EPYC).", "r²SCAN relaxation of the glass in our DFT code, 6 runs (116 atoms): 118 to 211 s each on 16 vCPUs (AMD EPYC, Intel Xeon).", "levels of the glass in our DFT code, once with HSE06 and twice with dielectric-dependent PBE0, 6 runs (116 atoms): 167 to 314 s each on 16 vCPUs (AMD EPYC, Intel Xeon).", "melt and quench of the film with PET-MAD, 16 runs (147 atoms): 955 to 2,383 s each on 4 vCPUs (AMD EPYC, Intel Xeon).", "relaxation of the sheet on the film with PET-MAD and D3, 16 runs (183 atoms): 334 to 704 s each on 4 vCPUs (AMD EPYC, Intel Xeon).", "r²SCAN+rVV10 relaxation of the stack in our DFT code, 16 runs (183 atoms): 50 to 267 s each on 16 vCPUs (AMD EPYC, Intel Xeon)."]}